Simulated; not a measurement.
{"formula": "PtCu6Zn", "space_group": "P4/mmm", "property": "plasma frequency and Fermi velocity", "method": {"name": "r²SCAN", "program": "The DFT code and BoltzTraP2 26.3.1", "known_error": "In our tests on 28 metals, its plasma frequencies missed the measured ones by 13% in the median and were mostly too high, most of all in the magnets Fe and FeSn, at 1.7 and 2.6 times the measured."}, "notes": ["BoltzTraP2 interpolated the bands from 3520 irreducible k-points. The sums over the Fermi surface are at 300 K, without spin–orbit coupling. The plasma frequency is Drude's, unscreened. All electrons are taken to have one mean free path λ, which isn't calculated. Correlations that make electrons heavier are left out."], "structure": {"cell": {"a": 5.171, "c": 3.654}, "sites": [["Pt", "1a", 0, 0, 0], ["Cu", "2f", 0, 0.5, 0], ["Cu", "4k", 0.2543, 0.2543, 0.5], ["Zn", "1c", 0.5, 0.5, 0]], "relaxed_in": "r²SCAN", "starting_structure": "a calculated one from the Alexandria database"}, "values": {"plasma_frequency_eV": 6.16, "rms_fermi_velocity_1e5_m_per_s": 7.92, "resistivity_times_mean_free_path_1e-16_ohm_m2": 10.9, "lowest_plasma_frequency_eV": 6.03, "highest_plasma_frequency_eV": 6.42, "resistivity_times_mean_free_path_along_best_axis_1e-16_ohm_m2": 10.2, "resistivity_times_mean_free_path_along_worst_axis_1e-16_ohm_m2": 11.3}, "ground_state": {"method": "r²SCAN", "program": "dft", "energy_above_hull_meV_per_atom": 45, "magnetic_order": "none"}, "notes_on_the_results": {"notes": ["The plasma frequency is 6.03 eV in the ab plane and 6.42 along c, with a root mean square of 6.16. On their own k-mesh, these sums have 0.28 states per eV and atom at the Fermi level.", "The resistivity times λ is 11.3 × 10⁻¹⁶ Ω m² in the ab plane and 10.2 along c, with a harmonic mean of 10.9."]}, "run_times": {"this_property": ["r²SCAN single point with band energies, 2 runs (8 atoms, 448 k-points): 21 s (bands at 90 k-points) and 21 s (bands at 210 k-points) on 4 vCPUs (AMD EPYC).", "r²SCAN single point with band energies, 11 runs (8 atoms, 448 k-points): from 10 s (bands at 495 k-points) to 17 s (bands at 880 k-points) on 16 vCPUs (AMD EPYC), summing to 2.4 min.", "BoltzTraP2, band interpolation and Boltzmann transport, 4 runs (8 atoms, 6 bands): from 15 s (90 irreducible k-points) to 26 s (1,300 irreducible k-points) on 4 vCPUs (AMD EPYC), summing to 75 s.", "BoltzTraP2, band interpolation and Boltzmann transport (8 atoms, 6 bands, 3,520 irreducible k-points): 69 s on 32 vCPUs (AMD EPYC).", "Together these used 84 vCPU-minutes."]}}